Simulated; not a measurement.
{"material": "amorphous SiO₂/largely crystalline HfO₂ with an oxide layer of 50% Nb and 50% Tm", "family": "dipole layers between amorphous silica and largely crystalline hafnia", "design": {"dopant": "Tm", "codopant": "Nb", "share": 50}, "added_cations_1e14_per_cm2": {"Nb": 3.63, "Tm": 3.63}, "method": "Learned potentials made this structure. NEP89 quenched the two films, and PET-MAD relaxed them, and then, with every mass set to 25 u, melted the middle of the stack at 5000 K, held it at 3200 K for 4.5 ps, cooled it to 1400 K in 9 ps and then to 100 K, and relaxed it. r²SCAN in our DFT code at 500 eV (PAW, Γ point, dipole correction) then relaxed it for up to 12 steps, towards 0.12 eV/Å. Atoms tagged 0 stayed where the potentials put them, and those tagged 2 moved as one body. The undoped stacks' and crystalline oxides' values were calculated beforehand in our DFT code, with the same PAW files. A threshold shift is the vacuum step of a blank, which is the same stack with a layer of HfO₂, less this stack's. The learned potential is poor for open 4f shells, so it melted Lu in place of Tm, and only the DFT relaxation tells the two apart. There Tm is trivalent, with its 4f electrons held in the core, so their levels are left out of the gap.", "check_against_measurements": "This method missed its check: for six elements, differences between mean shifts were 0.32 V off, where 0.25 was allowed and predicting no change gives 0.44. That supports a large change's direction, and not its size. The other quantities are unchecked. No measured shift was compared for Nb. No measured shift was compared for Tm.", "limits": "There is no silicon channel, gate metal or fixed charge, and the layer was put at the interface by hand. The potentials have no explicit long-range electrostatics. PET-MAD's energies favour large dipoles more than r²SCAN's do, so it probably exaggerates differences between layers. The slab's free faces can set its gap. The melt's height is fixed by an assumed volume for each oxide, which the added thickness mostly repeats.", "note": "This is one small glass. Its step scatters from glass to glass by 0.6 to 1.2 V, depending on the layer, so only the mean of many is a prediction. A state's shares are as our DFT code divides it among the atoms, and another division would give other shares.", "caution": "Some of these results are doubtful; see the notes after them.", "zero_of_the_shifts": "The blank only adds HfO₂ to HfO₂, which should shift nothing, yet its vacuum step lies 0.26 ± 0.05 V from that of the stack with no layer, for an unknown cause. So the zero of these shifts is unsure by about that much, and those from the blank were mostly more negative than the measured ones. This layer's mean shift is negative from the blank and positive from the stack with no layer, so the calculation doesn't show which way it moves a threshold.", "threshold_shift_of_all_cells_V": {"mean": -0.153, "standard_error": 0.073, "cells": 128, "mean_from_the_stack_with_no_layer": 0.112}, "r2SCAN": {"vacuum_step_hafnia_less_silica_eV": -2.651, "slab_gap_eV": 3.379, "highest_filled_state_shares": {"O": 0.95, "Si": 0.05, "Hf": 0.0, "Tm": 0.01, "Nb": 0.0}, "lowest_empty_state_shares": {"O": 0.34, "Si": 0.0, "Hf": 0.17, "Tm": 0.01, "Nb": 0.48}, "threshold_shift_V": 1.058, "largest_force_left_eV_per_angstrom": 0.066, "dopants": {"Nb": {"effective_coordination_number": 4.09, "oxygen_bond_angstrom": 1.879, "share_of_its_oxygens_on_Si": 0.12, "share_of_its_oxygens_on_Hf": 0.53}, "Tm": {"effective_coordination_number": 5.45, "oxygen_bond_angstrom": 2.207, "share_of_its_oxygens_on_Si": 0.25, "share_of_its_oxygens_on_Hf": 0.4}}, "Si_O_Si_bridges": 44, "oxygens_on_one_Si": 8, "O_O_bonds": 0}, "structure_from_the_learned_potentials": {"cell_angstrom": [10.5, 10.5, 29.0], "elements": "O O O Si O Si O Si O O O Si Si O Si O Si O O Si O O O Si Si O O O Si Si O Si O Si O Si O Si O Si O O Si O Si O O O O Si O O O O O O O O O O Si O Si O Si O O O O O Si O O O O O Hf O Hf Hf Hf Hf O O O O Hf O O Hf O O Hf O O Hf O O Hf O O O Hf O O O O Hf O Hf Hf O O O Hf O Hf O Hf O Hf O O Hf O O O O O O O O O O Hf Hf O Hf O Hf O O Hf O O Tm Tm O O O O O Nb O Nb O Nb O O Tm O O O Nb Tm O O O", "tags": "000101100101110000010110110111000110101010011011010010101100001101010001111121112211212122222212221121112121221222111212111222212112112122122112111111111111111111111111", "positions_angstrom": [[5.747, 2.725, 7.397], [1.735, 3.892, 5.428], [0.318, 4.396, 7.575], [6.409, 2.901, 8.852], [6.294, 5.914, 7.257], [5.149, 3.982, 11.408], [1.761, 4.018, 9.667], [0.259, 4.372, 5.947], [9.318, 0.576, 5.166], [8.924, 5.227, 12.62], [5.131, 6.697, 5.161], [9.774, 8.521, 11.315], [0.664, 5.011, 9.011], [2.3, 2.602, 11.837], [8.843, 1.992, 5.827], [10.344, 5.91, 5.544], [7.461, 5.685, 8.359], [9.013, 8.357, 5.806], [1.593, 8.544, 7.53], [8.068, 0.512, 9.999], [6.5, 4.325, 5.206], [5.491, 8.719, 9.794], [0.613, 6.023, 14.658], [5.953, 2.95, 5.808], [1.446, 8.083, 9.072], [7.773, 9.597, 9.192], [3.918, 0.04, 8.393], [9.915, 5.151, 10.093], [10.183, 5.514, 11.665], [4.2, 8.926, 8.812], [9.634, 3.344, 5.337], [9.035, 6.769, 6.008], [1.346, 0.962, 8.199], [2.269, 4.078, 11.201], [5.039, 3.161, 12.801], [6.416, 5.857, 5.628], [0.204, 8.681, 9.966], [2.049, 9.017, 6.048], [7.122, 1.549, 9.231], [10.226, 0.905, 8.23], [7.113, 6.736, 9.512], [4.352, 7.884, 7.5], [3.193, 3.701, 6.156], [1.301, 6.484, 8.964], [7.094, 8.312, 9.908], [0.735, 9.336, 5.19], [2.892, 8.482, 9.695], [8.169, 8.194, 11.17], [9.304, 1.963, 7.396], [7.541, 4.384, 12.855], [8.743, 6.346, 7.581], [9.842, 10.011, 7.503], [10.388, 7.113, 11.972], [4.4, 3.028, 5.243], [7.882, 0.487, 11.557], [3.531, 5.275, 6.637], [5.296, 3.228, 9.978], [3.73, 4.795, 11.288], [7.236, 1.981, 5.492], [2.794, 10.474, 6.155], [9.833, 9.723, 5.903], [7.792, 6.409, 5.053], [1.893, 2.345, 13.407], [7.908, 2.883, 13.103], [3.943, 6.858, 6.263], [9.647, 0.923, 9.725], [7.516, 4.09, 8.676], [9.981, 9.467, 12.6], [2.828, 7.73, 5.45], [3.059, 2.506, 7.278], [2.815, 0.906, 7.508], [6.7, 4.951, 14.198], [0.232, 7.9, 18.266], [2.366, 4.153, 16.717], [0.485, 5.204, 18.284], [8.171, 7.169, 15.037], [0.439, 5.543, 23.517], [5.41, 1.998, 15.5], [9.31, 4.104, 18.534], [0.459, 1.278, 19.736], [2.19, 8.208, 22.412], [7.438, 5.544, 23.517], [0.42, 2.759, 18.404], [2.145, 7.994, 20.213], [7.439, 6.796, 21.933], [5.625, 9.78, 16.469], [9.188, 8.207, 22.415], [5.744, 2.607, 20.25], [7.436, 4.072, 22.129], [5.685, 2.956, 22.419], [0.437, 9.322, 22.129], [9.186, 4.396, 23.944], [7.439, 0.291, 23.523], [7.436, 1.545, 21.941], [8.499, 4.93, 16.836], [0.438, 0.29, 23.523], [5.693, 9.644, 23.944], [2.188, 4.394, 23.946], [2.19, 3.998, 18.697], [2.307, 0.207, 19.634], [7.441, 9.325, 22.126], [0.386, 9.346, 15.135], [7.607, 6.55, 19.914], [7.731, 7.801, 18.35], [5.683, 1.588, 23.895], [0.239, 10.492, 18.162], [2.186, 6.836, 23.884], [0.477, 6.609, 19.794], [5.688, 6.839, 23.886], [3.937, 5.544, 23.515], [5.562, 3.764, 18.278], [3.934, 4.07, 22.126], [9.186, 9.642, 23.947], [9.19, 1.586, 23.895], [5.991, 8.875, 18.275], [9.232, 7.956, 20.355], [4.724, 3.768, 14.634], [2.185, 1.584, 23.897], [9.26, 9.237, 18.703], [5.685, 4.398, 23.941], [3.946, 1.307, 19.874], [3.93, 5.794, 14.788], [7.604, 10.342, 18.064], [2.186, 2.953, 22.422], [0.438, 6.795, 21.931], [3.938, 6.796, 21.931], [2.19, 9.642, 23.942], [2.189, 2.662, 20.319], [9.19, 6.837, 23.889], [5.691, 4.417, 16.42], [5.751, 7.62, 20.171], [0.438, 1.544, 21.94], [2.167, 5.49, 20.112], [7.06, 2.259, 17.876], [9.186, 2.956, 22.42], [3.793, 6.803, 19.814], [3.935, 1.545, 21.939], [5.691, 8.208, 22.412], [7.064, 4.87, 19.044], [3.94, 0.291, 23.522], [3.942, 9.324, 22.128], [8.96, 2.688, 20.083], [7.405, 1.285, 19.738], [0.438, 4.07, 22.129], [6.541, 4.809, 11.619], [1.974, 9.133, 18.167], [8.976, 1.115, 13.221], [3.878, 2.534, 18.318], [7.945, 0.664, 15.137], [9.301, 5.416, 20.079], [4.178, 5.149, 18.774], [2.383, 7.027, 16.605], [6.646, 0.908, 16.329], [5.966, 7.1, 16.702], [7.195, 5.88, 15.904], [9.14, 0.167, 20.141], [2.166, 5.534, 15.507], [3.05, 8.516, 14.062], [2.668, 0.959, 13.832], [4.162, 7.902, 15.848], [0.337, 2.072, 13.598], [5.539, 0.025, 19.538], [1.126, 4.894, 12.043], [2.1, 9.9, 14.73], [9.98, 7.722, 14.147], [2.926, 9.856, 16.38], [2.676, 3.535, 14.268], [4.048, 8.208, 18.29]]}, "structure_after_r2SCAN": {"cell_angstrom": [10.5, 10.5, 29.0], "elements": "O O O Si O Si O Si O O O Si Si O Si O Si O O Si O O O Si Si O O O Si Si O Si O Si O Si O Si O Si O O Si O Si O O O O Si O O O O O O O O O O Si O Si O Si O O O O O Si O O O O O Hf O Hf Hf Hf Hf O O O O Hf O O Hf O O Hf O O Hf O O Hf O O O Hf O O O O Hf O Hf Hf O O O Hf O Hf O Hf O Hf O O Hf O O O O O O O O O O Hf Hf O Hf O Hf O O Hf O O Tm Tm O O O O O Nb O Nb O Nb O O Tm O O O Nb Tm O O O", "tags": "000101100101110000010110110111000110101010011011010010101100001101010001111121112211212122222212221121112121221222111212111222212112112122122112111111111111111111111111", "positions_angstrom": [[5.747, 2.725, 7.397], [1.735, 3.892, 5.428], [0.318, 4.396, 7.575], [6.432, 2.879, 8.842], [6.294, 5.914, 7.257], [5.171, 3.802, 11.436], [1.813, 3.956, 9.666], [0.259, 4.372, 5.947], [9.318, 0.576, 5.166], [8.942, 5.122, 12.621], [5.131, 6.697, 5.161], [9.806, 8.388, 11.314], [0.717, 4.96, 9.011], [2.287, 2.397, 11.802], [8.843, 1.992, 5.827], [10.344, 5.91, 5.544], [7.461, 5.685, 8.359], [9.013, 8.357, 5.806], [1.593, 8.544, 7.53], [8.082, 0.459, 9.983], [6.5, 4.325, 5.206], [5.509, 8.718, 9.789], [0.668, 5.689, 14.629], [5.953, 2.95, 5.808], [1.471, 8.047, 9.065], [7.797, 9.552, 9.161], [3.918, 0.04, 8.393], [9.947, 5.042, 10.072], [10.205, 5.36, 11.644], [4.21, 8.928, 8.807], [9.634, 3.344, 5.337], [9.035, 6.769, 6.008], [1.346, 0.962, 8.199], [2.276, 3.902, 11.216], [5.116, 2.89, 12.78], [6.416, 5.857, 5.628], [0.226, 8.618, 9.978], [2.049, 9.017, 6.048], [7.149, 1.53, 9.244], [10.226, 0.905, 8.23], [7.088, 6.709, 9.523], [4.352, 7.884, 7.5], [3.193, 3.701, 6.156], [1.338, 6.442, 8.976], [7.105, 8.288, 9.902], [0.735, 9.336, 5.19], [2.909, 8.463, 9.693], [8.201, 8.12, 11.147], [9.304, 1.963, 7.396], [7.614, 4.183, 12.849], [8.743, 6.346, 7.581], [9.842, 10.011, 7.503], [10.431, 6.959, 11.929], [4.4, 3.028, 5.243], [7.894, 0.334, 11.539], [3.531, 5.275, 6.637], [5.295, 3.161, 9.96], [3.737, 4.597, 11.403], [7.236, 1.981, 5.492], [2.794, 10.474, 6.155], [9.833, 9.723, 5.903], [7.792, 6.409, 5.053], [1.992, 2.029, 13.375], [8.082, 2.701, 13.035], [3.943, 6.858, 6.263], [9.655, 0.902, 9.73], [7.516, 4.09, 8.676], [10.011, 9.273, 12.646], [2.828, 7.73, 5.45], [3.059, 2.506, 7.278], [2.815, 0.906, 7.508], [6.78, 4.636, 14.24], [0.204, 7.4, 18.258], [2.378, 3.789, 16.724], [0.468, 4.7, 18.306], [8.275, 6.796, 15.156], [0.428, 5.012, 23.517], [5.468, 1.611, 15.509], [9.293, 3.6, 18.562], [0.481, 0.764, 19.722], [2.178, 7.676, 22.412], [7.426, 5.012, 23.517], [0.422, 2.257, 18.415], [2.127, 7.503, 20.196], [7.428, 6.265, 21.934], [5.681, 9.352, 16.445], [9.177, 7.676, 22.415], [5.735, 2.106, 20.254], [7.425, 3.541, 22.129], [5.674, 2.425, 22.419], [0.426, 8.791, 22.13], [9.175, 3.864, 23.944], [7.428, -0.24, 23.523], [7.425, 1.014, 21.942], [8.514, 4.485, 16.889], [0.427, -0.241, 23.524], [5.681, 9.113, 23.945], [2.177, 3.862, 23.947], [2.181, 3.518, 18.687], [2.32, -0.292, 19.569], [7.429, 8.793, 22.126], [0.511, 8.966, 15.158], [7.592, 6.06, 19.915], [7.728, 7.315, 18.356], [5.672, 1.057, 23.896], [0.226, 10.001, 18.155], [2.175, 6.305, 23.885], [0.466, 6.114, 19.788], [5.676, 6.308, 23.887], [3.925, 5.012, 23.515], [5.559, 3.3, 18.263], [3.923, 3.539, 22.127], [9.175, 9.111, 23.948], [9.178, 1.055, 23.896], [5.995, 8.405, 18.243], [9.224, 7.456, 20.36], [4.808, 3.415, 14.641], [2.174, 1.052, 23.898], [9.252, 8.75, 18.717], [5.674, 3.867, 23.941], [3.938, 0.821, 19.854], [3.994, 5.43, 14.799], [7.614, 9.877, 18.069], [2.174, 2.422, 22.422], [0.426, 6.264, 21.932], [3.927, 6.265, 21.932], [2.179, 9.11, 23.942], [2.193, 2.156, 20.322], [9.179, 6.306, 23.889], [5.737, 4.026, 16.443], [5.743, 7.136, 20.181], [0.426, 1.012, 21.94], [2.17, 5.006, 20.093], [7.098, 1.806, 17.887], [9.175, 2.424, 22.421], [3.791, 6.344, 19.797], [3.924, 1.013, 21.94], [5.679, 7.676, 22.413], [7.043, 4.375, 19.086], [3.929, -0.24, 23.523], [3.931, 8.792, 22.129], [8.954, 2.191, 20.116], [7.402, 0.794, 19.747], [0.427, 3.539, 22.13], [6.562, 4.63, 11.671], [1.958, 8.628, 18.04], [9.048, 0.847, 13.222], [3.878, 2.065, 18.305], [8.011, 0.321, 15.151], [9.284, 4.928, 20.084], [4.2, 4.678, 18.8], [2.409, 6.66, 16.555], [6.688, 0.495, 16.33], [5.978, 6.7, 16.697], [7.26, 5.501, 15.96], [9.146, -0.332, 20.158], [2.203, 5.137, 15.467], [3.111, 8.217, 14.004], [2.811, 0.658, 13.752], [4.201, 7.526, 15.776], [0.457, 1.717, 13.66], [5.542, -0.449, 19.527], [1.11, 4.686, 12.057], [2.186, 9.611, 14.671], [10.026, 7.408, 14.139], [2.995, 9.489, 16.328], [2.755, 3.214, 14.262], [4.053, 7.76, 18.274]]}, "notes_on_the_results": {"known_limit": "Where our DFT code holds a lanthanide's 4f shell in the core, it uses pslibrary's PAW files with an added f projector. That projector was set by agreement with VASP, so a repeat in VASP isn't wholly independent. "}, "run_times": ["melt and quench of 2 cells with the learned potential PET-MAD, 64 runs (168 atoms): 2,195 to 6,364 s each on 4 vCPUs (AMD EPYC, Intel Xeon).", "r²SCAN relaxation in our DFT code, 128 runs (168 atoms): 156 to 834 s each on 16 vCPUs (AMD EPYC, Intel Xeon).", "HSE06 single point in our DFT code, 4 runs (168 atoms): 662 to 961 s each on 16 vCPUs (AMD EPYC)."]}